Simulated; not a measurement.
{"formula": "AgSbSe2", "space_group": "C2/c", "property": "relaxed structure and formation energy", "method": {"name": "r²SCAN", "program": "dft", "known_error": "On compounds other than oxides and halides in our tests, it missed measured formation enthalpies by 0.06 eV per atom and volumes by 1.6% on average. Its competing phases and elements may have used any of our builds. Put on one zero, their energies agreed within 0.13 meV per atom in nine of ten, but about one magnetic run in fifty ended in another state."}, "notes": ["The values with spin–orbit coupling rest on a further run, with no atom moved. All the others leave it out.", "The hull is built from a list of measured and predicted phases of these elements, in the same method. Most of those were relaxed by a learned potential and then loosely by DFT, which in a few left the potential's cell as it was.", "In our tests the cohesive energies of 22 transition metals missed by 0.4 eV per atom on average, and a compound carries its elements' errors in proportion.", "The formation energy is relative to fcc Ag, rhombohedral Sb and trigonal Se.", "r²SCAN puts Cu's and Ag's filled d levels too high, so such a compound's gap is typically 0.6 to 1.1 eV too narrow, and can close."], "caution": "Some of these results are doubtful; see the notes after them.", "values": {"formation_energy_eV_per_atom": -0.212, "energy_above_hull_meV_per_atom": 30, "cohesive_energy_eV_per_atom": 2.83, "band_gap_eV": 0.18, "gap_is_direct": false, "least_direct_gap_eV": 0.2, "density_g_per_cm3": 6.49, "volume_Å3_per_atom": 24.79, "magnetic_order": "none", "formation_energy_with_spin_orbit_eV_per_atom": -0.205, "band_gap_with_spin_orbit_eV": 0.15, "least_direct_gap_with_spin_orbit_eV": 0.18, "dimensions_of_bonding": 3, "is_polar": false, "nearest_neighbours_Å": {"Sb–Se": 2.62, "Ag–Se": 2.83}, "neighbours": {"Ag": "6 Se (2 at 2.83, 2 at 2.92 and 2 at 3.03 Å) [AgSe₆ octahedron, angles 79 to 100°]", "Sb": "6 Se (2 at 2.62, 2 at 2.91 and 2 at 3.23 Å)", "Se": "3 Sb (1 at 2.62, 1 at 2.91 and 1 at 3.23 Å) and 3 Ag (1 at 2.83, 1 at 2.92 and 1 at 3.03 Å)"}, "shortest_distances_of_other_pairs_Å": {"Sb–Sb": 3.98}, "lowest_mixture_of_other_formulas": [{"formula": "Ag3SbSe3", "space_group": "P2_1/c", "share_of_atoms": 0.583, "formation_energy_eV_per_atom": -0.194, "structure_is_by_analogy": true}, {"formula": "Sb2Se3", "space_group": "Pnma", "share_of_atoms": 0.417, "formation_energy_eV_per_atom": -0.287, "structure_is_from": "the Materials Project"}], "energy_above_that_mixture_meV_per_atom": 21}, "measured": ["Measured on AgSbSe2 (Fm-3m): band gap 0.58 eV (298 K).", "Measured on AgSbSe2 (halite, Fm-3m): density 6.6 g/cm³.", "Measured on AgSbSe2 (Fm-3m): formation enthalpy -91 kJ/mol, or -0.236 eV/atom (298 K, EMF).", "Measured on AgSbSe2 (Fm-3m): formation enthalpy -91 kJ/mol (298 K, EMF)."], "structure": {"cell": {"a": 8.189, "b": 8.322, "c": 7.067, "beta": 124.55}, "sites": [["Ag", "4e", 0, 0.1171, 0.25], ["Sb", "4e", 0, 0.6097, 0.25], ["Se", "8f", 0.236, 0.3978, 0.2499]], "relaxed_in": "r²SCAN", "before_relaxation": {"source": "a calculated one from the Alexandria database", "space_group": "C2/c", "cell": {"a": 8.17, "b": 8.207, "c": 7.077, "beta": 123.82}, "sites": [["Ag", "4e", 0, 0.115, 0.25], ["Sb", "4e", 0, 0.6144, 0.25], ["Se", "8f", 0.2374, 0.3865, 0.2452]]}}, "notes_on_the_results": {"notes": ["DFT reaches this structure both by itself and after a learned potential has taken the relaxation's first steps. No distortion of lower symmetry was looked for, except any that an order of spins or orbitals brings, so the crystal may be unstable against one.", "With a gap as narrow as this crystal's, r²SCAN can put the wrong valley lowest, as it does in Ge.", "Through its 6 Se, Ag shares edges with 4 Ag and 8 Sb, and corners with 4 Ag (Ag–Se–Ag 170°) and 2 Sb. Through its 6 Se, Sb shares edges with 8 Ag and 4 Sb, and corners with 2 Ag and 4 Sb (Sb–Se–Sb 174°).", "The crystal lies 30 meV per atom above another structure of this formula, one built by analogy in space group C2/c too but with its atoms arranged differently. That structure has a formation energy of −0.242 eV per atom and 26.7 Å³ per atom, and is listed with 16 atoms in its primitive cell. On its own mesh of k-points, that structure's gap is 1.2 eV in r²SCAN.", "No moments survive from a start with parallel spins.", "The band gap is indirect, from the zone-boundary point k = (0, 1, 0) to a point near k = (0.95, 0, −0.33). The least direct gap lies at a point near k = (0.94, 0, −0.35). Here k is in the reciprocal axes of the conventional cell.", "Spin–orbit coupling changes the gap by at most a third, and on average narrows the direct gaps by under a third of the least one, so the bands are taken not to be inverted by it."]}, "run_times": {"relaxation_and_ground_state": ["The learned potential PET-MAD, first guess at the structure, which DFT may not use (8 atoms): 14 s on 4 vCPUs (AMD EPYC).", "r²SCAN single point, 6 runs (8 atoms): from 6 s (60 k-points) to 14 s (200 k-points) on 4 vCPUs (AMD EPYC), summing to 72 s.", "r²SCAN relaxation (8 atoms, 100 k-points, 8 steps): 13 s on 16 vCPUs (AMD EPYC).", "r²SCAN relaxation (8 atoms, 60 k-points, 6 steps): 11 s on 4 vCPUs (AMD EPYC).", "r²SCAN single point with band energies (8 atoms, 128 k-points, bands at 173 k-points): 9 s on 16 vCPUs (AMD EPYC).", "r²SCAN single point with band energies, 4 runs (8 atoms, 128 k-points): from 12 s (bands at 15 k-points) to 17 s (bands at 54 k-points) on 4 vCPUs (AMD EPYC), summing to 59 s.", "r²SCAN+SOC single point with band energies, 2 runs (8 atoms, 60 k-points): 7 s (bands at 14 k-points) and 16 s (with a search for the band edges over many further k-points) on 16 vCPUs (AMD EPYC).", "Together these used 22 vCPU-minutes."]}}